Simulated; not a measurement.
{"formula": "YScO3", "space_group": "Ibca", "property": "point defect", "of": {"defect": "Y on Sc's site", "site": ["Sc", "8c", 0.4626, 0, 0.25]}, "method": {"name": "r²SCAN supercell at one k-point, searched from several starting structures in PBEsol, corrected for its size, and set against HSE06's band edges, with the energies of the states that are stable or nearly so from a larger supercell of 160 atoms", "program": "VASP 6.6.1, with our DFT code for the band edges and the permittivity, and pydefect 0.10.1 for the correction", "known_error": "This sort of defect wasn't checked systematically, but donors' levels deeper than 0.1 eV were 0.4 eV from measured ones on average, and anion vacancies' 0.6 eV; formation energies were 0.5 eV off for Schottky and Frenkel pairs, nearly all in halides, and a like calculation of neutral oxygen vacancies was 0.8 eV off; those tests had no larger supercell."}, "notes": ["The remaining notes are on the crystal's structure and ground state.", "The gap in r²SCAN is typically 20 to 30% too narrow, by our tests."], "caution": "Some of these results are doubtful; see the notes after them.", "values": {"host_band_gap_eV": 5.62, "stable_charges": [0, -1], "further_charges_may_be_stable": true, "transition_levels": [{"charges": "0/-1", "above_valence_band_eV": 5.18, "below_conduction_band_eV": 0.44}], "formation_energy_with_fermi_level_at_valence_band_top_eV": {"0": -0.07, "-1": 5.11}, "formation_energy_with_fermi_level_in_mid_gap_eV": -0.07, "growth_for_these_energies": {"favours_the_defect": "most", "chemical_potentials_from_elements_at_0_K_eV": {"Y": -0.05, "Sc": 0.0}, "in_equilibrium_with": ["the phases into which the crystal would decompose, in its place", "solid Sc₂O₃ from the Materials Project", "solid Y₃ScO₆ (structure by analogy)"]}, "unpaired_electrons": {"0": 0, "-1": 1}}, "structure": {"cell": {"a": 10.187, "b": 10.213, "c": 10.293}, "sites": [["Y", "8d", 0.25, 0.0322, 0], ["Y", "8e", 0, 0.25, 0.0361], ["Sc", "8b", 0.25, 0.25, 0.25], ["Sc", "8c", 0.4626, 0, 0.25], ["O", "16f", 0.1098, 0.1505, 0.8744], ["O", "16f", 0.1163, 0.1082, 0.1616], ["O", "16f", 0.1577, 0.1224, 0.6182]], "relaxed_in": "r²SCAN", "starting_structure": "an ordered model of a disordered alloy, made by putting other elements into a structure from the Materials Project or the Crystallography Open Database and relaxing it with the learned potential PET-OMat"}, "ground_state": {"method": "r²SCAN", "program": "our DFT code", "energy_above_hull_meV_per_atom": 38, "magnetic_order": "none"}, "notes_on_the_results": {"notes": ["Charges from +2 to −2 were calculated, in a supercell of 80 atoms whose images lie 10.2 Å apart. There, at one mean-value k-point, away from Γ, VASP relaxed 55 defect structures with PBEsol, and then, with r²SCAN, the best at each charge that the defect held. A relaxation stops, often at its first step in the second functional, once it is predicted to gain under 4 meV more in the first or 8 meV in the second, and that gain is counted. One that runs out of steps may have up to 50 meV left. The size correction (after Kumagai and Oba) uses a static permittivity of 14.6 to 17.7 by axis. Each of two sites of Sc had its own search through the charges. The numbers here are for the site Sc2, on which the defect costs least in r²SCAN, to within 0.1 eV, in mid-gap.", "Aligned by the mean electrostatic potential, HSE06's valence-band top lies 0.72 eV below r²SCAN's, and its conduction-band bottom 0.36 eV above r²SCAN's, whose gap is 4.54 eV with the supercell's settings. Unless it is said below, a deep level stays put while those edges move, so its depth changes by that edge's shift.", "With r²SCAN, VASP also relaxed the states that are stable or nearly so in a larger supercell, of 160 atoms whose images lie 14.4 Å apart, and corrected them likewise. That changed their energies by +0.03 eV at +2, +0.02 eV at +1 with the hole trapped, +0.03 eV at +1 with the hole trapped in another way, 0.00 eV at 0, −0.02 eV at −1 and +0.13 eV at −2. The results include those changes, while the structures, the relaxation that follows a capture and any other state's energy are the first cell's. Counting from the valence-band top, the first cell alone gave (+1/0) at 0.48 eV; (0/−1) at 5.20 eV; (−1/−2) at 5.25 eV. Not all of that is settled. A still larger cell might move (−1/−2) by up to as much again, either way.", "At a charge of 0, it has 6 O at 2.22 to 2.30 Å, where Sc had 6 O at 2.12 to 2.21 Å. At a charge of −1, with one unpaired electron and 58% of the atoms' spin on three Y, it has 6 O at 2.21 to 2.34 Å, where Sc had 6 O at 2.12 to 2.21 Å. At a charge of −2, it has 6 O at 2.21 to 2.32 Å, where Sc had 6 O at 2.12 to 2.21 Å. At a charge of +1 the defect has the localised hole. It is shared by two O, which close from 2.69 to 2.41 Å and hold 38% and 36% of its orbital.", "At a charge of +2 it or the atoms near it can rearrange, but the best such structure that was found misses being stable by 0.23 eV where it comes nearest: it has 6 O at 2.19 to 2.23 Å, where Sc had 6 O at 2.12 to 2.21 Å, and 2 O atoms have moved 0.7 Å off their sites, and two O have formed a bond of 1.52 Å.", "These energies put the crystal 38 meV per atom above its competing phases of other formulas, so it is taken as level with them, which narrows the chemical potentials' range or fixes them.", "The following capture's numbers are only for information, and aren't settled, since the energy of one of its two charges isn't. At a charge of +1 the defect can capture an electron from the conduction-band bottom, which frees 5.16 eV. The atoms then move, by 2.2 amu^½ Å in mass-weighted distance, and give 1.18 eV to phonons, so the emission peaks at 3.98 eV. Of that relaxation, 0.31 eV is the correction for the cell's size, mostly for the ions' polarisation beyond it. The motion and its forces are only those within the cell. By the forces that set off that motion, the phonons' mean energy is 59 meV, and so the Huang–Rhys factor is 20. That makes the band 0.62 eV wide at half its height in the cold, and 0.69 eV at 300 K. The two states' parabolas cross 3.4 eV up, which is the classical barrier to capture without light. Any error in HSE06's gap passes into these energies.", "The levels on the other site are only for information, and are from r²SCAN's energies in the first supercell, counted from HSE06's valence-band top. On Sc1 it costs 0.01 eV more in mid-gap, and has (+1/0) at 0.64 eV; (0/−1) at 5.23 eV; (−1/−2) at 5.38 eV.", "At a charge of −2, but for the move of the conduction-band bottom to HSE06's, electrons are bound hardly more deeply than in the perfect crystal, if at all, and may lie on the host. So that charge isn't counted. A hole traps itself beside it by 0.46 eV, and in the perfect crystal by 0.61 eV, so the defect hardly binds it, and the energy and levels at a charge of +1 aren't counted. Whether a charge more negative than −1 is stable isn't known, since that turns on an energy that this method can't give.", "These numbers aren't settled, and are only for information. With the Fermi level at the valence-band top, the formation energy came out at −0.30 eV at a charge of +2, −0.53 eV at +1 and 10.51 eV at −2. A localised carrier's energy is from an orbital of the distorted cell without it, and moves with its band edge from r²SCAN to HSE06. Counted from the valence-band top, the runs put the level (+1/0) at 0.46 eV and the level (−1/−2) at 5.40 eV.", "O₂ is taken as no richer than at 1000 K and 1 bar, and all else is at 0 K. With the Fermi level less than 0.50 eV below the conduction-band bottom its energy is below zero, so it would form until it had pushed the Fermi level back. When neutral it costs about nothing, so it mixes freely with the host.", "By this method, the last electron at a charge of −1 is bound hardly more deeply, if at all, than one that traps itself in the perfect crystal, which gains 0.47 eV with its self-interaction avoided. So it may belong or pass to the host, and that charge may not be stable. An electron that might trap itself beside it wasn't sought. This Y has its usual valence at a charge of 0, so at −2 the last electrons may be trapped on the host's atoms beside it. Only the nearest neighbours are listed, so longer bonds may be left out. An element's sites are numbered in the order in which the structure lists them. Where Y has a partly filled d shell, its levels are less sure, since r²SCAN misplaces such a shell. HSE06 often makes so wide a gap too narrow, by a few tenths of an eV or, in the widest, by over 2 eV, so levels may lie further from one edge or both than is given, and one just inside the true gap may be missed. The edges' error also passes into the formation energies of charged states, and of those with a shallow or localised carrier.", "The remaining notes are on the crystal's structure and ground state.", "Another structure of this formula, one from the Materials Project in space group Pnma, lies 23 meV per atom below the crystal."]}, "run_times": {"this_property": ["Our DFT code, r²SCAN single point (40 atoms, 3×3×3 k-mesh): 17 s on 4 vCPUs (AMD EPYC).", "Our DFT code, HSE06 single point with band energies (40 atoms, 16 k-points, bands at 5 k-points): 5.4 min on 16 vCPUs (Intel Xeon).", "Our DFT code, r²SCAN single point with band energies (40 atoms, 32 k-points, bands at 4 k-points): 28 s on 4 vCPUs (Intel Xeon 6975P-C).", "Our DFT code, r²SCAN DFPT Γ-point phonons, permittivity and Born charges with their ground state (40 atoms, 3×3×3 k-mesh, further k-points of its own for the field's response): 7 s on one H100 GPU.", "pydefect, finite-size charge corrections, 70 runs: 2 to 4 s each on 4 vCPUs (AMD EPYC), summing to 3.3 min.", "Its runs, timed or not, include those on the perfect crystal, and any on an element, but not those behind its hull of competing phases."]}}